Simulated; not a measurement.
{"formula": "YCoC", "space_group": "P4_2/mmc", "property": "magnetocrystalline anisotropy and orbital moments", "method": {"name": "r²SCAN with spin–orbit coupling, in the projected form, by second variation, summed by tetrahedra, without the spins' canting", "program": "dft", "known_error": "On 20 ferromagnetic metals in our tests, given their measured structures and orders, it had the measured easy direction for 16 and the anisotropy constant within a factor of two for 10, but another order can reverse its sign. r²SCAN has no unique form for spins that can tilt. On 60 random magnets with small cells, in the DFT code but with smearing, older PAW data and coarser k-meshes, the spin–orbit part in its multicollinear form, which we trust less, differed from the projected form's by a median of 21%, and had the other sign for 6."}, "notes": ["In the calculated order, spins are opposed in half of the Co–Co pairs at 3.47 Å and in half at 3.63 Å. The real crystal's pattern can be another.", "The anisotropy is for 0 K, and includes the dipolar energy. We haven't tested the orbital moments against measurements.", "The remaining notes are on the crystal's structure and ground state.", "r²SCAN can give a metal moments that are too large, or that the real one lacks, and can choose the wrong order."], "values": {"anisotropy_constant_MJ_per_m3": -0.25, "anisotropy_energy_meV_per_magnetic_atom": -0.071, "easy_plane_at_right_angles_to": "c", "direction_is_clear_of_the_k_point_error": true, "orbital_moments_μB": {"spins along c": {"Co": 0.053}, "spins along a": {"Co": 0.066}}}, "structure": {"cell": {"a": 3.632, "c": 6.946}, "sites": [["Y", "2e", 0, 0, 0.25], ["Co", "2b", 0.5, 0.5, 0], ["C", "2c", 0, 0.5, 0]], "relaxed_in": "r²SCAN", "starting_structure": "a calculated one from the Materials Project"}, "ground_state": {"method": "r²SCAN", "program": "dft", "energy_above_hull_meV_per_atom": 0, "magnetic_order": "antiferromagnetic"}, "notes_on_the_results": {"notes": ["Spin–orbit coupling is added to the collinear state by second variation. In r²SCAN the spin moments within atomic spheres are Co ±1.36 μB.", "The spins lie in the plane at right angles to c. Along c they cost 0.071 meV per magnetic atom more, so K = −0.248 MJ/m³, to within about 0.006 from the k-points and how they are summed.", "In meV per magnetic atom, the energy along a less that along c is made of −0.072 from spin–orbit coupling in second variation with smearing, −0.001 from removing the smearing and +0.002 from the dipolar fields between the atoms (without a sample's shape). Half the change in each element's spin–orbit energy is Y +0.000, Co −0.071, C +0.003. That splits what two elements cause together equally between them, and would add up to the first part if second order were exact.", "Orbital moments are means over a site's atoms, projected on orthogonalised (Löwdin) atomic orbitals, in second variation, and positive where parallel to the atom's spin.", "The dipolar part is summed over the spin density of the run without spin–orbit coupling. It leaves out each atom's field on itself, taking an atom to be all the points that lie nearest to it. With touching spheres as the atoms, it would be +0.003 meV per magnetic atom, in place of +0.002.", "In its projected form, r²SCAN sees the spin density only along the direction that is being tested, so a tilt of the spins away from that direction has no exchange field. Symmetry lets the spins cant when they lie along some of these directions. The projected form leaves out the energy of that canting, which can exceed the whole anisotropy, and reverse its sign.", "The finest k-mesh has 1,000 points. The directions' energies are summed on it by tetrahedra, which have no smearing but converge more slowly with the k-mesh. The density, the spin and orbital moments and the elements' shares have a Gaussian smearing of 0.1 eV. The PAW data and the cutoff, of 561 eV, are the defaults of the DFT code."]}, "run_times": {"this_property": ["r²SCAN single point (24 atoms, 5×5×5 k-mesh, spin-polarised): 32 s on 8 vCPUs (Intel Xeon).", "NumPy and SciPy, dipolar sum over the spin density: 16 s on 8 vCPUs (Intel Xeon).", "r²SCAN single point with force-theorem magnetic anisotropy, continued from the converged state (24 atoms, 5×5×5 k-mesh, 10×10×10 k-mesh for the non-self-consistent bands, spin-polarised): 4.9 min on 8 vCPUs (Intel Xeon).", "Together these used 46 vCPU-minutes."]}}